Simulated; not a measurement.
{"formula": "SiC", "crystal": "3C-SiC", "space_group": "F-43m", "property": "how much a point defect lowers the lattice thermal conductivity", "of": {"defect": "Ca on C's site", "site": "4c (0.25, 0.25, 0.25)", "charge": 2, "unpaired_electrons": 0, "guest's_distance_from_that_site_in_r²SCAN_Å": 0.98, "masses_amu": {"Ca": 40.1, "C": 12.0}, "1e20_per_cm3_as_percent_of_the_atoms": 0.1}, "series": ["Defects on C's site in 3C-SiC, at a charge of +2, as scatterers of heat", "Ca on C's site in 3C-SiC, at each charge, as a scatterer of heat", "Ca on C's site in different crystals, at a charge of +2, as a scatterer of heat"], "method": {"programs": "VASP 6.6.1 for the forces, phono3py 4.13 for three-phonon scattering and the Boltzmann equation, FourPhonon 1.3 for four-phonon scattering, and our own scripts for the sum over the three lowest branches, isotope scattering (by Tamura's formula), relaxations, force constants and T-matrix", "steps": ["The defect's spin and starting structure were taken from a separate search of ours in VASP, among several structures. By that search's energies in r²SCAN, set against HSE06's band edges, this is its stable charge for Fermi levels from 1 to 1.55 eV above the valence-band top, in a gap of 2.23 eV.", "It was relaxed in r²SCAN in supercells of 64 and 216 sites, and from r²SCAN's structure in HSE06 and in PBEsol in 64, each at that method's own lattice constants, in a uniform background charge. Since one k-point can distort a defect in the small supercell, r²SCAN relaxed it there with 4 symmetric ones, and the force that one alone then leaves was taken out of the other two methods' relaxations. Its distances and stretching constants are given for the large supercell in r²SCAN, and for the small one in the other two.", "In each of those, force constants were calculated for the guest and its first neighbours, and for any far-moved or spin-bearing atoms and their neighbours, by moves of ±0.02 Å, with symmetry used for equivalent atoms. In r²SCAN's small supercell that was done for the nearest 19 atoms, out to about the second neighbours, and every method takes the outer ones' part from there. HSE06 and PBEsol take the change from the small supercell to the large one from r²SCAN. Further out, to about 8 Å, the change in the force constants comes from the defect's strain and the pure crystal's third-order constants.", "Each phonon's rate of scattering is the T-matrix's, which holds to all orders for one defect in an endless crystal (after Mingo and others, 2010). It's averaged over the defect's orientations, multiplied by the concentration, and added to the phonon's other rates. A rate that is given for a frequency is a weighted mean over the phonons within about 12% of it, each scaled to it as the fourth power (or within about 20% and as the square, for the pure crystal's). So near a sharp resonance it can be far from the rate at that very frequency. Mass and bonds interfere, so their separate parts don't add up to the whole. A resonance here is a frequency at which one scattering channel's phase shift rises through an odd multiple of π/2, where that channel scatters as strongly as it can. It may be sharp or very broad, and is counted only if the shift goes on by at least 0.1π before it falls back. The shifts are found with the crystal's spectrum smoothed over about 0.2% of its highest frequency, so a resonance that needs a sharper feature of that spectrum, such as a flat band's edge, isn't counted. In 200 tests on coarser grids of frequencies and wavevectors, 96% gave the same result within 3%. In the others the lowest resonance moved by up to 60%, or was found on only one grid.", "The pure crystal was relaxed in each method, at 0 K and with no thermal expansion. HSE06's was relaxed in r²SCAN with the hybrid's change in the forces and stress added, as found in a supercell of 64 atoms.", "Its harmonic force constants come from moving each atom by ±0.02 Å, in r²SCAN in a supercell of 216 atoms. HSE06's and PBEsol's are those, plus the method's own difference from r²SCAN in 64 atoms. Each supercell has one k-point, away from Γ, and a cutoff of 420 eV. The dipoles' long-range part has VASP's Born charges in PBEsol, and the electronic permittivity in r²SCAN from our DFT code. It's multiplied by 1.02 in HSE06 and 0.92 in PBEsol, as fitted to their distant force constants.", "Its third- and fourth-order constants were fitted to the forces in small, randomly shaken supercells, in r²SCAN and in PBEsol. HSE06 has no fit of its own. It takes r²SCAN's, with the third order multiplied by 1.02, the ratio of the two methods' cubic forces in one shaken supercell.", "The conductivity is the lattice's alone, with three-phonon, four-phonon and natural isotope scattering, and is a mean over directions unless one is named. Relaxation times were summed over a mesh of 29,791 wavevectors, except in the three lowest branches, which our own script summed over 6,000 distinct ones that crowd towards Γ. There the three- and four-phonon rates are interpolated, with the three-phonon ones near Γ calculated on meshes two and four times as fine. For longer waves than were calculated, both are taken to fall as the square of the frequency. What the full solution of the Boltzmann equation adds to the relaxation times' result was taken from a mesh of 9,261 wavevectors, and the tunnelling between branches was added."], "known_error": "This method missed our pass mark against measurements at 300 K. For 11 impurities that give few free carriers, r²SCAN's added thermal resistivity is typically off by a factor of 1.6, either way, where the mark was 1.5. The worst three are off by 2.5 to 3, and the conductivity itself typically by 22%. Of 21 pairs of their samples that differ clearly, 15 are in the right order. A twelfth impurity gave no result. It's much worse for dopants that give free carriers. For five in Si, 3C-SiC and GaN, the measured added resistivity is typically four times r²SCAN's, and can be far more, probably because the carriers' own scattering is left out. So these values aren't those of a crystal with that many free carriers. The change in the force constants is cut off beyond the nearest atoms, in every method alike. Against r²SCAN's own forces for a frozen sound wave, on ten dopants, that put the bonds' part of the scattering off by about 10% in the middle of the acoustic band, and by a typical factor of 1.5 (2.7 at worst) at the lowest frequencies tested, either way. Against published calculations of 12 defects, r²SCAN's added resistivity is within 40% for nine. For three shallow dopants it's about two to four times smaller than theirs, which we haven't explained."}, "results": {"r²SCAN": {"mean_conductivity_at_300_K_without_free_carriers_W_per_m_K": {"pure": 477, "1e17 per cm³": 474, "1e18 per cm³": 450, "1e19 per cm³": 342, "1e20 per cm³": 164, "1e21 per cm³": 55.1}, "defects_per_cm3_that_lower_it_by": {"a tenth": 2e+18, "half": 3.7e+19}, "with_1e20_defects_per_cm3": {"fall_at_300_K_percent": 66, "added_thermal_resistivity_at_300_K_m_K_per_kW": 4.0, "conductivity_at_300_K_with_part_of_the_scattering_W_per_m_K": {"the change of mass alone": 314, "the change of the bonds alone": 179}, "other_conductivities_W_per_m_K": {"at 200 K": {"pure": 921, "with_defects": 232}, "at 400 K": {"pure": 317, "with_defects": 131}, "at 600 K": {"pure": 190, "with_defects": 97.0}, "with boundaries that limit free paths to 20 nm, at 300 K": {"pure": 37.9, "with_defects": 26.0}, "with boundaries that limit free paths to 100 nm, at 300 K": {"pure": 115, "with_defects": 50.3}, "with boundaries that limit free paths to 1000 nm, at 300 K": {"pure": 282, "with_defects": 78.0}}, "below_which_half_of_the_heat_is_carried_by_relaxation_times_at_300_K": {"frequency_THz": {"pure": 5.7}, "free_path_nm": {"pure": 470}}, "mean_scattering_rates_of_phonons_at_300_K_per_ns": {"2 THz": {"by_the_defects": 0.68, "by_their_mass_alone": 0.069, "by_their_bonds_alone": 0.49, "in_the_pure_crystal": 1.9}, "3 THz": {"by_the_defects": 8.9, "by_their_mass_alone": 0.4, "by_their_bonds_alone": 3.8, "in_the_pure_crystal": 9.2}, "4 THz": {"by_the_defects": 310, "by_their_mass_alone": 1.5, "by_their_bonds_alone": 35, "in_the_pure_crystal": 8.1}, "6 THz": {"by_the_defects": 120, "by_their_mass_alone": 14, "by_their_bonds_alone": 180, "in_the_pure_crystal": 25}, "8 THz": {"by_the_defects": 170, "by_their_mass_alone": 66, "by_their_bonds_alone": 180, "in_the_pure_crystal": 28}, "12 THz": {"by_the_defects": 170, "by_their_mass_alone": 28, "by_their_bonds_alone": 170, "in_the_pure_crystal": 100}}}, "lowest_resonance": {"frequency_THz": 3.8}, "the_guest's_neighbours": [{"to": "2 Si", "distance_Å": 2.42, "stretching_constant_eV_per_Å2": 11.2}, {"to": "4 C", "stretching_constant_eV_per_Å2": 2.2}, {"to": "2 Si", "distance_Å": 2.74, "stretching_constant_eV_per_Å2": 5.9}], "C's_neighbours_in_the_pure_crystal": [{"to": "4 Si", "distance_Å": 1.89, "stretching_constant_eV_per_Å2": 10.0}], "principal_stiffnesses_against_moving_that_atom_alone_eV_per_Å2": {"Ca": [5.3, 14.6, 23.0], "C in the pure crystal": [25.4, 25.4, 25.4]}}, "HSE06": {"mean_conductivity_at_300_K_without_free_carriers_W_per_m_K": {"pure": 517, "1e17 per cm³": 513, "1e18 per cm³": 486, "1e19 per cm³": 364, "1e20 per cm³": 164, "1e21 per cm³": 52.1}, "defects_per_cm3_that_lower_it_by": {"a tenth": 1.9e+18, "half": 3.2e+19}, "with_1e20_defects_per_cm3": {"fall_at_300_K_percent": 68, "added_thermal_resistivity_at_300_K_m_K_per_kW": 4.1, "conductivity_at_300_K_with_part_of_the_scattering_W_per_m_K": {"the change of mass alone": 335, "the change of the bonds alone": 175}, "other_conductivities_W_per_m_K": {"at 200 K": {"pure": 986, "with_defects": 225}, "at 400 K": {"pure": 344, "with_defects": 134}, "at 600 K": {"pure": 207, "with_defects": 101}, "with boundaries that limit free paths to 20 nm, at 300 K": {"pure": 39.1, "with_defects": 26.6}, "with boundaries that limit free paths to 100 nm, at 300 K": {"pure": 121, "with_defects": 51.9}, "with boundaries that limit free paths to 1000 nm, at 300 K": {"pure": 305, "with_defects": 80.3}}, "below_which_half_of_the_heat_is_carried_by_relaxation_times_at_300_K": {"frequency_THz": {"pure": 5.8}, "free_path_nm": {"pure": 510}}, "mean_scattering_rates_of_phonons_at_300_K_per_ns": {"2 THz": {"by_the_defects": 0.86, "by_their_mass_alone": 0.069, "by_their_bonds_alone": 0.62, "in_the_pure_crystal": 1.9}, "3 THz": {"by_the_defects": 15, "by_their_mass_alone": 0.4, "by_their_bonds_alone": 5.6, "in_the_pure_crystal": 8.5}, "4 THz": {"by_the_defects": 350, "by_their_mass_alone": 1.5, "by_their_bonds_alone": 95, "in_the_pure_crystal": 7.4}, "6 THz": {"by_the_defects": 120, "by_their_mass_alone": 15, "by_their_bonds_alone": 170, "in_the_pure_crystal": 22}, "8 THz": {"by_the_defects": 180, "by_their_mass_alone": 65, "by_their_bonds_alone": 190, "in_the_pure_crystal": 28}, "12 THz": {"by_the_defects": 170, "by_their_mass_alone": 28, "by_their_bonds_alone": 170, "in_the_pure_crystal": 91}}}, "lowest_resonance": {"frequency_THz": 3.7}, "the_guest's_neighbours": [{"to": "2 Si", "distance_Å": 2.42, "stretching_constant_eV_per_Å2": 11.5}, {"to": "4 C", "stretching_constant_eV_per_Å2": 2.0}, {"to": "2 Si", "distance_Å": 2.72, "stretching_constant_eV_per_Å2": 6.3}], "C's_neighbours_in_the_pure_crystal": [{"to": "4 Si", "distance_Å": 1.88, "stretching_constant_eV_per_Å2": 10.5}], "principal_stiffnesses_against_moving_that_atom_alone_eV_per_Å2": {"Ca": [5.2, 14.6, 23.6], "C in the pure crystal": [26.1, 26.1, 26.1]}}, "PBEsol": {"mean_conductivity_at_300_K_without_free_carriers_W_per_m_K": {"pure": 463, "1e17 per cm³": 459, "1e18 per cm³": 435, "1e19 per cm³": 324, "1e20 per cm³": 150, "1e21 per cm³": 50.3}, "defects_per_cm3_that_lower_it_by": {"a tenth": 1.9e+18, "half": 3.2e+19}, "with_1e20_defects_per_cm3": {"fall_at_300_K_percent": 68, "added_thermal_resistivity_at_300_K_m_K_per_kW": 4.5, "conductivity_at_300_K_with_part_of_the_scattering_W_per_m_K": {"the change of mass alone": 304, "the change of the bonds alone": 162}, "other_conductivities_W_per_m_K": {"at 200 K": {"pure": 892, "with_defects": 212}, "at 400 K": {"pure": 306, "with_defects": 120}, "at 600 K": {"pure": 182, "with_defects": 88.5}, "with boundaries that limit free paths to 20 nm, at 300 K": {"pure": 37.5, "with_defects": 25.5}, "with boundaries that limit free paths to 100 nm, at 300 K": {"pure": 113, "with_defects": 48.7}, "with boundaries that limit free paths to 1000 nm, at 300 K": {"pure": 279, "with_defects": 74.5}}, "below_which_half_of_the_heat_is_carried_by_relaxation_times_at_300_K": {"frequency_THz": {"pure": 5.5}, "free_path_nm": {"pure": 510}}, "mean_scattering_rates_of_phonons_at_300_K_per_ns": {"2 THz": {"by_the_defects": 0.86, "by_their_mass_alone": 0.081, "by_their_bonds_alone": 0.59, "in_the_pure_crystal": 2.6}, "3 THz": {"by_the_defects": 19, "by_their_mass_alone": 0.47, "by_their_bonds_alone": 5.2, "in_the_pure_crystal": 8.7}, "4 THz": {"by_the_defects": 250, "by_their_mass_alone": 1.9, "by_their_bonds_alone": 82, "in_the_pure_crystal": 7.2}, "6 THz": {"by_the_defects": 150, "by_their_mass_alone": 20, "by_their_bonds_alone": 150, "in_the_pure_crystal": 25}, "8 THz": {"by_the_defects": 180, "by_their_mass_alone": 62, "by_their_bonds_alone": 190, "in_the_pure_crystal": 32}, "12 THz": {"by_the_defects": 170, "by_their_mass_alone": 27, "by_their_bonds_alone": 160, "in_the_pure_crystal": 100}}}, "lowest_resonance": {"frequency_THz": 3.5}, "the_guest's_neighbours": [{"to": "2 Si", "distance_Å": 2.43, "stretching_constant_eV_per_Å2": 10.8}, {"to": "4 C"}, {"to": "2 Si", "distance_Å": 2.73, "stretching_constant_eV_per_Å2": 5.8}], "C's_neighbours_in_the_pure_crystal": [{"to": "4 Si", "distance_Å": 1.89, "stretching_constant_eV_per_Å2": 10.1}], "principal_stiffnesses_against_moving_that_atom_alone_eV_per_Å2": {"Ca": [4.7, 13.5, 22.4], "C in the pure crystal": [24.3, 24.3, 24.3]}}}, "structure": {"host": {"cell_in_Å": {"r²SCAN": {"a": 4.354}, "HSE06": {"a": 4.344}, "PBEsol": {"a": 4.358}}, "sites_in_r²SCAN": [["Si", "4a", 0.0, 0.0, 0.0], ["C", "4c", 0.25, 0.25, 0.25]], "starting_structure": "a measured one from the Crystallography Open Database"}, "the_guest's_place_in_r²SCAN_as_fractions_of_the_cell": [0.474, 0.25, 0.25], "nearby_atoms_in_r²SCAN_in_Å_from_the_guest_with_x_along_a_and_y_in_the_plane_of_a_and_b": [["Ca", 0.0, 0.0, 0.0], ["Si", 0.59, 1.66, -1.66], ["Si", 0.59, -1.66, 1.66], ["C", 1.26, 2.2, -0.02], ["C", 1.26, -0.01, 2.2], ["C", 1.26, -2.2, 0.02], ["C", 1.26, 0.02, -2.2], ["Si", -2.28, -1.07, -1.08], ["Si", -2.28, 1.08, 1.08], ["Si", 2.37, 1.1, 1.1], ["Si", 2.37, -1.1, -1.1], ["C", -0.98, -2.09, -2.09], ["C", -0.98, 2.09, 2.09], ["C", -1.02, 2.24, -2.24], ["C", -1.02, -2.24, 2.24]]}, "notes": {"on all the methods": ["These values are for this defect alone, spread at random, with no clusters or precipitates. The higher concentrations may be far more than the crystal can dissolve.", "A charged defect comes with free carriers or with other defects that balance its charge, and their own scattering is left out, as is any heat that carriers conduct. For a shallow dopant, the free carriers can scatter more than the dopant does.", "The charge's pull on the ions is included only within the supercell. In 16 tests in r²SCAN, carrying it on to 11 Å by Coulomb's law typically raised the added resistivity by about 10% (from −4 to +21%), so it's probably a little low here, unless other charges screen that pull. The rates at the lowest frequencies typically rose by half, and at most nearly threefold, while some others fell. In 56 more tests it moved the lowest resonance by over 10% in about a tenth, and at most by a factor of two.", "In r²SCAN the guest has moved 1.0 Å off the site of the C that it replaces, so it isn't a plain substitution.", "Spin–orbit coupling is left out.", "In r²SCAN, the added resistivity at 1e20 per cm³ changes by 6.4% without the finest mesh of wavevectors, by relaxation times, and by 0.39% if the second neighbours' own force constants come from the strain alone.", "In the small supercell, one k-point leaves a force of up to 0.24 eV/Å in r²SCAN on the structure that was relaxed with several. So the defect feels its periodic images strongly there, and the other methods' differences from r²SCAN are less sure.", "The pure crystal's own force constants and scattering rates were calculated once beforehand, in 93 core-hours, which the runs below leave out.", "VASP prints its BRMIX warning once in a charged cell's first, rough run, since that starts from neutral atoms' density. That one is harmless."]}, "run_times": ["r²SCAN relaxation in VASP, 2 runs (64 to 216 atoms): 214 to 707 s each on 32 vCPUs (AMD EPYC, Intel Xeon).", "r²SCAN relaxation in VASP (64 atoms): 42 s on 16 vCPUs (Intel Xeon).", "r²SCAN force constants in VASP (64 atoms): 869 s on 16 vCPUs (Intel Xeon).", "the change in the force constants, and the supercell's stability, 4 runs: 1 to 3 s each on 4 vCPUs (AMD EPYC, Intel Xeon).", "r²SCAN force constants in VASP, 5 runs (216 atoms): 825 to 1,557 s each on 32 vCPUs (AMD EPYC, Intel Xeon).", "the T-matrix, and the Boltzmann equation in phono3py, 3 runs: 302 to 314 s each on 16 vCPUs (Intel Xeon).", "the scattering's phase shifts, for any resonances, 3 runs: 54 to 78 s each on 16 vCPUs (AMD EPYC).", "HSE06 relaxation in VASP (64 atoms): 274 s on 16 vCPUs (Intel Xeon).", "HSE06 force constants in VASP (64 atoms): 1,947 s on 16 vCPUs (AMD EPYC).", "PBEsol relaxation in VASP (64 atoms): 64 s on 16 vCPUs (Intel Xeon).", "PBEsol force constants in VASP (64 atoms): 401 s on 16 vCPUs (Intel Xeon)."]}